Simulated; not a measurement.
{"subject": "Diffusion of one Sb adatom on Pt(111)", "series": ["Adatoms on Pt(111), in which the adatom changes", "Sb adatoms on metals' close-packed faces, in which the substrate's metal changes"], "substrate": "The cell has Pt₆₄ and one adatom, in 11.10 × 11.10 Å at 60°, and is 22.3 Å high. It was cut from the fcc crystal (a = 3.926 Å in r²SCAN+rVV10), with close-packed rows along x, and its lowest 32 atoms are held. The clean slab was relaxed in each semilocal method, also from one random shake, which found nothing lower by over 0.02 eV. No other reconstruction was tried, whatever the real face does.", "method": {"r²SCAN+rVV10": "Plane-wave PAW in the DFT code, with a cutoff of 570 eV (the middle of a smooth one), 3 × 3 k-points centred on Γ, Gaussian smearing of 0.15 eV extrapolated to zero, and a dipole correction. Sites and saddles were run without spin, unless a test of each found a lower magnetic state. Each site and saddle is converged to 0.03 eV/Å on DFT's own forces, and each saddle's DFT curvature along its path is negative or nearly zero, unless a doubt says otherwise. Forces had an SCF tolerance of 1e-6 eV an atom, which is looser than the default. Each energy had the default, and the program's search for lower electronic states.", "PBEsol": "Converged in the same way at its own lattice constant (-0.2%), with a cutoff of 420 eV. Its points began at r²SCAN+rVV10's, and it had no search of its own for other sites or paths.", "RPBE": "Converged in the same way at its own lattice constant (+1.7%), with a cutoff of 420 eV. Its points began at r²SCAN+rVV10's, and it had no search of its own for other sites or paths.", "search": "The learned potential PET-MAD-S v1.6.0 and then PET-OMAD-S v1.0.0, corrected to this case's 10 r²SCAN+rVV10 points, proposed the structures. From 6 unlike places it found 2 sites and traced 1 path between sites, and 4 exchanges with one surface atom, of which DFT followed the lowest if it came within about 0.6 eV of the hops. Every energy here is DFT's, but which sites a saddle joins, and the stability of each point in other directions, rest on that corrected potential. An exchange that DFT didn't follow can still end far below the adatom's lowest site.", "left_out": "The energies have no zero-point or thermal part, and no spin–orbit coupling. The cell is neutral, and the surface has no defects but those named."}, "known_errors": ["Against 87 measured barriers on flat faces, mostly of metals, r²SCAN+rVV10's median error is 26% (0.08 eV), more often too high than too low, which misses our mark of 20%. Between cases that share an adatom or a substrate and differ by over 0.1 eV, it has the right order in 169 of 186 pairs, with a mean error of 47% of the mean difference. The measurements have errors too, and those of different laboratories sometimes differ severalfold. On the 67 that all three have, the median errors are 25% in r²SCAN+rVV10, 26% in PBEsol and 19% in RPBE.", "Against 26 measured adsorption energies of metal atoms, nearly all on metals, r²SCAN+rVV10's median error is 26% (0.53 eV; always guessing the measured median gives 15%), and it binds too strongly in 21. That misses our mark of 10%.", "A harder search from other starts, begun on another potential, was made for 24 random cases of this sort. It changed none of 31 barriers by over 0.03 eV, and 2 more had a value in only one of the searches. Rearranged structures are only met by chance, and it met one over 0.1 eV below the usual search's lowest in 1 of those cases. In one its lowest site was 1.6 eV (20%) higher.", "In 15 random cases on flat metals, two more layers with a finer k-mesh and more vacuum changed barriers by a mean of 0.01 eV (2% of their mean size) and at most 0.03 eV, and adsorption energies by a mean of 0.04 eV (1% or less of their mean size) and at most 0.14 eV. In 1 case the larger cell gave no barrier. In one more the two cells' lowest sites were unlike structures, 2.8 eV apart.", "In 11 random cases on flat metals, a wider cell changed barriers by a mean of 0.01 eV (3% of their mean size) and at most 0.07 eV, and adsorption energies by a mean of 0.04 eV (1% of their mean size) and at most 0.11 eV. In one more the two cells' lowest sites were unlike structures, 1.1 eV apart."], "meanings": "An adsorption energy is from the clean slab and the free atom, and is negative where the atom binds. A barrier for hopping is the highest saddle on the lowest route that was found from the adatom's lowest site to a copy of it, less that site's energy. A structure counts as rearranged, and not as a site, if an atom of the slab has left its place, or if the adatom lies over 2 Å below where it would touch the slab from above (by covalent radii).", "doubts": ["Some of these results are doubtful; see the notes after them."], "energies_eV": {"barrier for hopping, in the easiest direction": {"r²SCAN+rVV10": 0.289, "PBEsol": 0.268, "RPBE": 0.255}, "adsorption energy": {"r²SCAN+rVV10": -5.038, "PBEsol": -5.143, "RPBE": -4.187}}, "agreement_between_methods": ["The barrier for hopping spans 0.034 eV among these 3 methods, or 13% of their mean size.", "The adsorption energy spans 0.956 eV among these 3 methods, or 20% of their mean size.", "They agree on the sign of each energy that more than one of them gives."], "rates_per_second": {"about": "At 25, 100, 250 and 400 °C, for crossing one copy of that saddle from the site that its barrier counts from, by transition-state theory with no tunnelling or recrossing. Every method takes r²SCAN+rVV10's prefactors, which treat the adatom alone, on a held slab, as a quantum harmonic oscillator. The prefactors haven't been checked against measurements, and an error of 0.1 eV in a barrier changes a rate 49-fold at 25 °C and 5.6-fold at 400 °C.", "hopping, in the easiest direction": {"prefactor": "2.5e12, 2.5e12, 2.5e12, 2.5e12 (from vibrations of 3.1, 3.1 and 5.9 THz at the site, and 4.0 and 5.8 THz across the saddle)", "r²SCAN+rVV10": "3.3e7, 3.1e8, 4.1e9, 1.7e10", "PBEsol": "7.4e7, 6.0e8, 6.5e9, 2.5e10", "RPBE": "1.2e8, 9.0e8, 8.7e9, 3.1e10", "fastest_over_slowest": "3.8, 2.9, 2.1, 1.8"}}, "routes_in_r²SCAN+rVV10": {"barrier for hopping, in the easiest direction": "Routes of this height span the whole plane. On the corrected potential one of them has 2 moves, of 1.6 and 1.6 Å, and advances by (2.8, 0.0) Å."}, "sites_and_saddles_in_r²SCAN+rVV10": {"lowest site": {"place": "an fcc hollow (above no atom of the second layer)", "nearest_neighbours_A": "3 Pt at 2.56", "height_over_the_clean_slab's_outermost_atom_A": 2.02, "most_displaced_atom_of_the_slab": "Pt, by 0.12 Å", "adatom's_Bader_charge_e": 0.8, "adatom's_Hirshfeld_moment_muB": 0.0, "change_in_the_work_function_eV": -0.53, "atoms_around_the_adatom_A": "Sb 0.00 0.00 0.00; Pt 0.00 1.68 -1.93; Pt 1.46 -0.84 -1.93; Pt -1.46 -0.84 -1.93; Pt 2.81 1.62 -2.01; Pt 0.00 -3.24 -2.01; Pt -2.81 1.62 -2.01"}, "saddle of the hop": {"energy_over_the_lowest_site_eV": 0.289, "place": "a bridge", "nearest_neighbours_A": "2 Pt at 2.51, 2 Pt at 2.98", "height_over_the_clean_slab's_outermost_atom_A": 1.98, "most_displaced_atom_of_the_slab": "Pt, by 0.17 Å", "adatom's_Bader_charge_e": 0.78, "adatom's_Hirshfeld_moment_muB": 0.0, "change_in_the_work_function_eV": -0.52, "adatom's_rough_share_of_the_motion_along_the_path": 0.89, "atoms_around_the_adatom_A": "Sb 0.00 0.00 0.00; Pt 1.55 0.01 -1.97; Pt -1.55 0.02 -1.97; Pt 0.00 -2.35 -1.83; Pt 0.00 2.36 -1.82; Pt 2.81 -2.43 -1.99; Pt -2.81 -2.43 -1.99; Pt -2.82 2.44 -1.97; Pt 2.82 2.44 -1.97"}, "other site 1": {"energy_over_the_lowest_site_eV": 0.026, "place": "an hcp hollow (above an atom of the second layer)", "nearest_neighbours_A": "3 Pt at 2.56", "height_over_the_clean_slab's_outermost_atom_A": 2.02, "most_displaced_atom_of_the_slab": "Pt, by 0.12 Å", "adatom's_Bader_charge_e": 0.81, "adatom's_Hirshfeld_moment_muB": 0.0, "change_in_the_work_function_eV": -0.54, "atoms_around_the_adatom_A": "Sb 0.00 0.00 0.00; Pt 0.00 -1.68 -1.93; Pt -1.46 0.84 -1.93; Pt 1.46 0.84 -1.93; Pt 2.81 -1.62 -2.02; Pt -2.81 -1.62 -2.02; Pt 0.00 3.24 -2.02"}}, "clean_surface": {"work_function_eV": {"r²SCAN+rVV10": 5.83, "PBEsol": 5.81, "RPBE": 5.55}, "top_layer's_d_band_centre_from_the_Fermi_level_eV": {"r²SCAN+rVV10": {"Pt": -2.36}}}, "free_atom": {"moment_muB": {"r²SCAN+rVV10": 3.0, "PBEsol": 3.0, "RPBE": 3.0}}, "notes_on_the_results": {"doubts": ["For the lowest site, saddle of the hop, other site 1 and clean slab, the program warned in r²SCAN+rVV10 that it couldn't rule out a lower magnetic state."]}, "run_times": ["r²SCAN+rVV10 relaxation of a bulk metal in the DFT code (1 atoms): 10 s on 8 vCPUs (AMD EPYC).", "r²SCAN+rVV10 relaxation of a clean slab (64 atoms): 1,161 s on 16 vCPUs (AMD EPYC).", "search for sites and paths on the learned potential PET-MAD-S v1.6.0 (65 atoms): 152 s on 8 vCPUs (Intel Xeon).", "r²SCAN+rVV10 single points that steer the search in the DFT code, 2 runs (65 atoms): 18 to 21 s each on one H100.", "search for sites and paths on the learned potential PET-OMAD-S v1.0.0, corrected to the DFT points so far, 2 runs (65 atoms): 67 to 179 s each on 8 vCPUs (AMD EPYC, Intel Xeon).", "r²SCAN+rVV10 points that settle a minimum, and its search for lower states, in the DFT code, 2 runs (65 atoms): 64 to 72 s each on one H100.", "r²SCAN+rVV10 points that settle a saddle, and its search for lower states, in the DFT code (65 atoms): 82 s on one H100.", "r²SCAN+rVV10 single point of a clean slab, with the search for lower states, in the DFT code (64 atoms): 1,027 s on 16 vCPUs (AMD EPYC).", "r²SCAN+rVV10 states of a free atom in the DFT code (1 atoms): 58 s on 8 vCPUs (AMD EPYC).", "r²SCAN+rVV10 single points for the adatom's vibrations in the DFT code, 2 runs (65 atoms): 26 s each on one H100.", "PBEsol relaxation of a bulk metal in the DFT code (1 atoms): 7 s on 8 vCPUs (AMD EPYC).", "PBEsol relaxation of a clean slab, 2 runs (64 atoms): 21 to 217 s each on 16 vCPUs (AMD EPYC).", "PBEsol single point of a clean slab, with the search for lower states, in the DFT code (64 atoms): 193 s on 16 vCPUs (AMD EPYC).", "PBEsol states of a free atom in the DFT code (1 atoms): 12 s on 8 vCPUs (AMD EPYC).", "PBEsol points that settle a minimum, and its search for lower states, in the DFT code, 2 runs (65 atoms): 24 to 32 s each on one H100.", "PBEsol points that settle a saddle, and its search for lower states, in the DFT code (65 atoms): 33 s on one H100.", "RPBE relaxation of a bulk metal in the DFT code (1 atoms): 8 s on 8 vCPUs (AMD EPYC).", "RPBE relaxation of a clean slab, 2 runs (64 atoms): 15 to 217 s each on 16 vCPUs (AMD EPYC).", "RPBE single point of a clean slab, with the search for lower states, in the DFT code (64 atoms): 237 s on 16 vCPUs (AMD EPYC).", "RPBE states of a free atom in the DFT code (1 atoms): 14 s on 8 vCPUs (AMD EPYC).", "RPBE points that settle a minimum, and its search for lower states, in the DFT code, 2 runs (65 atoms): 24 to 27 s each on one H100.", "RPBE points that settle a saddle, and its search for lower states, in the DFT code (65 atoms): 35 s on one H100."]}